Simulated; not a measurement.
{"formula": "YbIr2Si2", "space_group": "I4/mmm", "property": "optical response and colour of a metal", "method": {"name": "r²SCAN", "program": "dft", "known_error": "In our tests on 21 metals, its reflectance near 633 nm missed the measured one by 4 percentage points in the median, but by 19 to 28 in copper, TiN and AuAl₂, and in an earlier test by 38 in VN."}, "notes": ["The spectrum is that of independent particles, without local fields or spin–orbit coupling. The free electrons' damping isn't calculated, but taken as 0.1 eV. The transitions between bands are smeared by 0.1 eV, and their lifetimes, which would smooth peaks and dips, are left out.", "A reflectance is a flat surface's at normal incidence, and the colour is that of its mirror reflection in daylight. They and ε are means over polarisations. The film is free-standing and has that mean ε, and the sunlight is AM1.5G. The sphere is far smaller than the wavelength, and a value for a range is a mean over photon energy.", "These are the figures of the magnetic order that is given, and can change much with that order. The plasma energy and colour can be far off if the moments are false. Correlation, which makes the electrons of a narrow f band heavier, is left out, so the real plasma energies are probably lower. r²SCAN misplaces the f levels of Yb, so the transitions from or to them are unreliable.", "The lowest plasmon is taken as the first energy at which ε₁ rises through zero with an ε₂ under 2, or under 5 if that zero is sharp. The strongest peak of energy loss can lie far higher. Over 8 eV ε₁ often grazes zero, so the plasmon can be many eV wide, and another zero could have counted. Its energy hasn't been tested against measurement.", "The remaining notes are on the crystal's structure and ground state.", "r²SCAN binds trivalent Yb too weakly, by about 0.6 eV for each Yb atom beyond its usual error, and divalent YbCl₂ by 0.4, in our tests against measurement. It also puts Yb's filled 4f levels too high, which narrows the gap of a compound of divalent Yb or closes it."], "caution": "The crystal's structure or ground state is in some doubt; see the notes after the results.", "values": {"unscreened_plasma_energy_of_free_electrons_eV": 3.98, "least_unscreened_plasma_energy_over_polarisations_eV": 3.58, "polarisation_of_plasmon_and_onset": "along c", "lowest_plasmon_eV": 17.99, "interband_onset_eV": null, "reflectance_percent": {"450 nm": 41, "550 nm": 46, "633 nm": 51, "650 nm": 52}, "permittivity_at_633_nm": {"ε1": 0.66, "ε2": 13}, "interband_ε2": {"0.5 eV": 45, "0.75 eV": 37, "1 eV": 26, "1.25 eV": 22, "1.5 eV": 22, "2 eV": 13, "3 eV": 9.5, "5 eV": 8.3}, "colour_CIELAB": {"L*": 74, "a*": 1, "b*": 7, "C*": 7}, "sunlight_absorbed_by_an_opaque_piece_percent": 46, "daylight_through_a_10_nm_film_percent": 32, "width_of_hyperbolic_range_eV": 0.0, "absorption_of_a_small_sphere_in_water_um2_per_um3": {"400 to 700 nm": 20, "700 to 1350 nm": 5.9}, "mean_interband_ε2_from_800_to_2500_nm": 30}, "structure": {"cell": {"a": 4.064, "c": 9.895}, "sites": [["Yb", "2a", 0, 0, 0], ["Ir", "4d", 0, 0.5, 0.25], ["Si", "4e", 0, 0, 0.3767]], "relaxed_in": "r²SCAN", "starting_structure": "a calculated one from the Open Quantum Materials Database"}, "ground_state": {"method": "r²SCAN", "program": "dft", "energy_above_hull_meV_per_atom": 0, "magnetic_order": "ferromagnetic", "kind_of_order_is_decided_in_this_method": false}, "notes_on_the_results": {"notes": ["The free electrons' plasma energy is 3.98 eV (3.6 across c and 4.7 along c). The plasmon is given for light polarised along c, where the crystal conducts best. That polarisation's ε₁ first rises through zero at 2.59 eV, but with an ε₂ of 7.7 that is too damped to count as a plasmon. The lowest zero that is sharp, or has little loss, is the plasmon at 17.99 eV.", "For light polarised along c, the ε₂ of the transitions between bands is already over 1 at 0.3 eV, the lowest energy that is looked at, so no onset is given. A clear window, in which it stays under 1 just above the plasmon, is looked for only where the plasmon lies under 5 eV.", "At 633 nm, by axis, ε is 4.8 + 16i across c and −7.6 + 9.2i along c. Depending on the polarisation, it reflects 45% across c and 63% along c, a contrast of 17 points by the unrounded values.", "The absorption of a small sphere of it in water has no strong, clear peak between 0.5 and 5 eV, but rises to 45 μm² per μm³ by 5 eV. The sphere's plasmon needs ε₁ near −3.5 and a small ε₂.", "From 1.00 eV to 2.58 eV, ε₁ is negative for one polarisation and positive for another. But to count as hyperbolic it has to be larger in size than ε₂ in both, and no such range is 0.05 eV wide. Within that stretch it comes nearest at 2.04 eV, where ε is 5.4 + 16i across c and −5.8 + 8.0i along c.", "The remaining notes are on the crystal's structure and ground state.", "Learned potentials relaxed some other structures of this formula and put them higher, and DFT didn't calculate them, so one may still be lower.", "The magnetic order is undecided, since the lowest states are too close to rank with confidence. DFT often gives a metal weak moments that the real one lacks, so this one's may not be real.", "Spin–orbit coupling takes the ground state's density of states at the Fermi level from 0.62 to 1.07 per eV per atom. So large a change may come from a sharp peak, and is then unreliable.", "Spin–orbit coupling takes the ground state's largest spin moment from 0.26 to 0.16 μB."]}, "run_times": {"this_property": ["r²SCAN single point with independent-particle optics (5 atoms, 1,152 k-points, 41 empty bands, k·p interpolation between the k-points, spin-polarised): 17 min on 4 vCPUs (AMD EPYC)."]}}